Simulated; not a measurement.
{"formula": "Cd2MnTe3", "space_group": "P3m1", "property": "electric field gradients and quadrupole couplings", "method": {"name": "r²SCAN+rVV10", "program": "dft", "known_error": "In our tests on 74 crystals, none a known magnet or with a U, 83 quadrupole couplings lay typically 10% from the measured ones, but small ones can be far off, and in four salts with nearly degenerate d orbitals Fe's Mössbauer splittings were mostly 1.6 to 3 times too large."}, "notes": ["The gradients are for atoms at rest. Vzz is the tensor's principal value of largest size. A coupling is the size of eQVzz/h, for the isotope's tabulated quadrupole moment Q (Stone, IAEA, INDC(NDS)-0833, 2021). A site's number counts its element's sites in the structure's order.", "Spin–orbit coupling is left out, which can move the gradients at and beside Te. In our tests it moved some heavy elements' by next to nothing, and Bi's in Bi₂Se₃ by over half.", "The gradients are those of the magnetic state, whose order, uneven filling of the orbitals or slight distortion can give a site a gradient or an asymmetry that the structure's symmetry forbids. Where it makes a site's atoms differ, the largest is given. An NQR line leaves out the hyperfine field of that order, which would split it.", "The remaining notes are on the crystal's structure and ground state.", "A non-collinear magnetic order, of which none was calculated, may be lower.", "Without a U, the gap in r²SCAN+rVV10 of a compound with moments on an open d shell can be several times too narrow.", "With spin–orbit coupling a gap in r²SCAN+rVV10 is usually too narrow, so it needn't be nearer the real one than the gap without.", "r²SCAN+rVV10 can choose the wrong magnetic order, or give one to a crystal that really has none."], "caution": "Some of these results are doubtful; see the notes after them.", "structure": {"cell": {"a": 4.556, "c": 11.136}, "sites": [["Cd", "1a", 0, 0, 0], ["Cd", "1b", "1/3", "2/3", 0.3413], ["Mn", "1c", "2/3", "1/3", 0.6662], ["Te", "1a", 0, 0, 0.2528], ["Te", "1b", "1/3", "2/3", 0.595], ["Te", "1c", "2/3", "1/3", 0.9106]], "relaxed_in": "r²SCAN+rVV10", "starting_structure": "a calculated one from the Materials Project"}, "values": {"sites": {"Cd1": {"Vzz_1e21_V_per_m2": -0.154, "asymmetry": 0.97}, "Cd2": {"Vzz_1e21_V_per_m2": 0.27, "asymmetry": 0.5}, "Mn": {"Vzz_1e21_V_per_m2": -0.136, "asymmetry": 0.31, "Vzz_axis": "at 53° to its shortest bond (to Te)", "isotope": "55Mn", "quadrupole_coupling_size_MHz": 1.09, "highest_NQR_line_MHz": 0.32}, "Te1": {"Vzz_1e21_V_per_m2": 2.51, "asymmetry": 0.26}, "Te2": {"Vzz_1e21_V_per_m2": 6.43, "asymmetry": 0.08}, "Te3": {"Vzz_1e21_V_per_m2": -6.62, "asymmetry": 0.06}}}, "ground_state": {"method": "r²SCAN+rVV10", "program": "dft", "energy_above_hull_meV_per_atom": 15, "magnetic_order": "antiferromagnetic"}, "notes_on_the_results": {"notes": ["By Löwdin's projections, Mn's d orbitals hold 5.35 electrons, and dxy + dx²−y² − (dxz + dyz)/2 − dz² is −0.01, with z along the axis of Vzz. These counts move charge from anions to cations, so they compare only between sites with like neighbours, and to about 0.03 electron. A positive imbalance makes Vzz more positive, but uneven p orbitals, which aren't counted, often outweigh it.", "Where the asymmetry is near 1, Vzz's sign and axis say little.", "The remaining notes are on the crystal's structure and ground state.", "In its magnetic order, a distortion strains the crystal by up to 0.2%, which is averaged out in the structure that is given."]}, "run_times": {"this_property": ["r²SCAN+rVV10 single point with electric field gradients (12 atoms, 96 k-points, spin-polarised): 23 s on 16 vCPUs (AMD EPYC).", "r²SCAN+rVV10 single point (12 atoms, 96 k-points, spin-polarised): 43 s on 16 vCPUs (Intel Xeon).", "Together these used 18 vCPU-minutes."]}}